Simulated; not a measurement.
{"material": "amorphous InGaZnO₄", "defect": "interstitial B", "method": "These results are calculated by density functional theory, in the hybrid HSE06 unless a key names another functional. The film is modelled by 6 periodic cells, with no surface, which were chosen from 8 for a low energy and a wide gap. First the learned potential PET-MAD-S 1.6 quenched them from the melt at about 60 K/ps, with springs to keep hot anions from pairing. r²SCAN then aged each by keeping whichever of over 100 local disturbances lowered it, and r²SCAN+rVV10 relaxed it to zero stress. Plain r²SCAN then relaxed its atoms once more. Each site is a random hollow of a cell. The film only relaxes about the defect, and isn't melted or annealed with it, so an impurity that was there during growth may be bonded otherwise. The search can move the defect by a bond or more, and to another place at each charge. Our plane-wave PAW DFT code relaxed each charge at fixed volume and spin, first in r²SCAN (500 eV) from distorted starts and from the neighbouring charges' structures, and then in HSE06 (450 eV) from the best of those, at the k-point (¼, ¼, ¼), with Γ too for the band edges. Spin–orbit coupling and zero-point motion are left out. Charged cells have Kumagai and Oba's correction, and vertical levels that of Gake et al., both in our own code, with the film's dielectric constants from perturbation theory in r²SCAN, at Γ in one to three of its cells.", "known_error": "In our tests, mostly on vacancies, H and main-group guests in oxides and nitrides, a site's thermodynamic level in HSE06 moved by 0.05 eV in VASP at the same structures (root mean square), by 0.2 in a cell four times as large, and by 0.2 with 60% more starts, which moved a mean of six sites by 0.1. Most hardly moved, and a few by 1 eV or more. Those starts moved HSE06's vertical levels by 0.4 eV, and formation energies in both HSE06 and r²SCAN by 0.2, apart from two sites in Si₃N₄. Where we compared them, HSE06's gaps of such cells lay from about 1.5 eV under measured ones (SiO₂ and AlN) to about 1 over (Nb₂O₅), so whether a level near an edge is in a real film's gap isn't settled.", "check_against_measurements": "In HSE06, eleven vertical levels in amorphous oxides were 0.9 eV from measured absorption, photoemission and detrapping energies (root mean square), which misses our bar of 0.6, though an absorption also has the attraction that these leave out. The error in a change was 1.2 eV, against 2.1 for predicting none. HSE06's thermodynamic levels in two silicate glasses failed against redox potentials in melts: under 80% of pairs were in order, and changes were worse than predicting none. A melt compensates each charge and these cells don't, and the errors follow the defect's charge, by about 1 eV for each unit.", "definitions": "A level is the Fermi level at which two relaxed charges are equal in energy, whatever barrier lies between them. A vertical level keeps the atoms of its first charge, and has no attraction between electron and hole. Each method's edges are its own highest filled and lowest empty levels of the same cell with nothing added. They can be tail states, and they and the film's own traps can lie on the miscoordinated atoms that a fast quench leaves. U is the level at which a charge gains an electron less that at which it loses one. It is given only at sites where every carrier is on or beside the defect, and the spin on the B changes in both steps with no bond between anions made or broken, so its mean needn't be the difference of the mean levels. A carrier counts as spread if under about half of it lies in a sphere of 15 atoms' volume. So small a cell can't hold a shallow, hydrogen-like state. A state with no unpaired electron is spin-restricted. Each method has its own state of each charge, which is the lowest that it found, except that one with a spread carrier has to be 0.7 eV lower to count, and one with a carrier trapped elsewhere 0.5 eV. Charges that weren't tried can be lower, as the film itself can trap further carriers. A bond is any contact within 0.45 Å of the covalent radii's sum that no third atom bridges at over 80°. Formation energies have the Fermi level at the method's own valence edge, and exchange atoms with α-rhombohedral B. They leave out what the glass itself gained, where undoing the defect shows a gain. If the B held all the change, its formal valence would be the charge. An atom's spin or share is that in its Voronoi cell.", "charges_tried": ["+3", "+2", "+1"], "site": "6 of 6", "place_angstrom": [9.15, 1.63, 7.04], "the_host_cells_atoms_by_number_of_bonds_in_r2scan": {"Ga": {"4": 10, "5": 4, "6": 1}, "In": {"5": 8, "6": 7}, "O": {"3": 29, "4": 31}, "Zn": {"3": 1, "4": 10, "5": 4}}, "structure_before_relaxing_made_from_the_r2scan_host": {"lattice_angstrom": [[10.852, 0.009, 0.116], [0.005, 11.096, 0.023], [0.115, 0.02, 10.898]], "positions_angstrom": {"Ga1": [1.98, 8.16, 0.97], "Ga2": [5.51, 4.21, 3.62], "Ga3": [10.78, 1.68, 2.45], "Ga4": [3.16, 4.22, 8.77], "Ga5": [2.85, 0.72, 4.8], "Ga6": [7.01, 8.14, 6.9], "Ga7": [9.15, 3.21, 10.74], "Ga8": [-0.01, 5.17, 2.72], "Ga9": [3.76, 7.09, 9.47], "Ga10": [5.55, 5.18, 7.57], "Ga11": [4.86, 7.73, 2.02], "Ga12": [4.9, 6.99, 5.09], "Ga13": [1.64, 10.48, 9.37], "Ga14": [3.97, 1.52, 7.95], "Ga15": [0.06, 2.41, 5.04], "In16": [0.74, 5.44, 10.12], "In17": [9.33, 0.13, 10.84], "In18": [3.83, 9.48, 6.91], "In19": [6.89, 8.58, 10.39], "In20": [1.81, 6.89, 6.87], "In21": [9.7, 8.4, 8.48], "In22": [9.42, 7.43, 0.89], "In23": [0.25, 2.29, 8.01], "In24": [10.63, 9.72, 3.07], "In25": [7.03, 9.74, 2.78], "In26": [8.84, 0.07, 5.67], "In27": [7.78, 1.88, 2.81], "In28": [2.65, 11.22, 1.82], "In29": [6.36, 1.34, 10.68], "In30": [6.59, 5.05, 0.94], "O31": [7.24, 0.03, 4.24], "O32": [2.4, 2.44, 8.46], "O33": [6.36, 2.83, 1.26], "O34": [9.89, 6.07, 4.13], "O35": [5.69, 9.21, 1.35], "O36": [6.45, 10.56, 9.72], "O37": [4.61, 5.48, 9.2], "O38": [4.25, 0.77, 0.54], "O39": [7.52, 0.29, 1.38], "O40": [4.84, 8.38, 10.06], "O41": [3.23, 7.75, 5.34], "O42": [2.32, 6.85, 10.66], "O43": [8.4, 1.73, 9.76], "O44": [2.53, 4.11, 10.57], "O45": [-0.14, 0.96, 6.41], "O46": [4.26, 1.05, 6.19], "O47": [8.71, 8.5, 2.8], "O48": [10.74, 3.49, 9.83], "O49": [7.59, 7.55, 8.59], "O50": [2.96, 8.03, 8.11], "O51": [9.97, 6.67, 9.68], "O52": [7.92, 4.44, 10.33], "O53": [2.38, 10.36, 5.8], "O54": [7.41, 1.24, 6.77], "O55": [4.79, 6.08, 1.21], "O56": [9.07, 9.21, 10.45], "O57": [1.63, 5.49, 5.31], "O58": [1.62, 2.02, 1.53], "O59": [10.26, 9.62, 5.09], "O60": [10.41, 0.04, 1.59], "O61": [4.02, 0.57, 3.37], "O62": [1.85, 5.41, 2.53], "O63": [0.33, 8.14, 1.71], "O64": [2.05, 2.44, 4.96], "O65": [2.31, 9.88, 11.06], "O66": [9.35, 2.55, 1.52], "O67": [4.03, 3.65, 2.54], "O68": [5.84, 9.59, 6.77], "O69": [3.09, 8.12, 2.42], "O70": [3.36, 10.88, 8.65], "O71": [6.24, 2.58, 4.07], "O72": [5.53, 6.85, 6.8], "O73": [7.85, 7.39, 5.49], "O74": [10.42, 3.55, 6.54], "O75": [10.58, 7.14, 6.85], "O76": [5.79, 7.75, 3.66], "O77": [4.19, 3.95, 7.16], "O78": [1.3, 11.23, 3.43], "O79": [8.48, 9.68, 7.24], "O80": [10.24, 5.44, 1.14], "O81": [9.61, 1.44, 4.08], "O82": [7.25, 4.56, 7.67], "O83": [7.41, 6.98, 0.69], "O84": [0.5, 0.83, 9.68], "O85": [4.46, 5.23, 4.71], "O86": [0.61, 9.52, 8.22], "O87": [7.01, 5.08, 3.0], "O88": [1.76, 5.32, 8.25], "O89": [5.48, 2.07, 8.86], "O90": [0.21, 3.41, 3.37], "Zn91": [6.93, 10.81, 7.91], "Zn92": [4.45, 10.25, 10.31], "Zn93": [3.23, 5.01, 1.14], "Zn94": [7.74, 6.73, 3.68], "Zn95": [10.51, 5.32, 5.87], "Zn96": [1.59, 2.38, 10.54], "Zn97": [7.19, 2.69, 8.01], "Zn98": [9.67, 7.8, 5.23], "Zn99": [2.2, 3.36, 3.05], "Zn100": [2.99, 4.13, 5.66], "Zn101": [5.96, 1.13, 5.34], "Zn102": [0.63, 10.22, 6.4], "Zn103": [4.82, 1.91, 2.2], "Zn104": [8.26, 5.74, 8.96], "Zn105": [2.43, 6.71, 3.83], "B106": [9.15, 1.63, 7.04]}}, "gap_in_hse06_ev": 2.77, "gap_in_r2scan_ev": 1.54, "levels": [{"charges": "+3/+2", "above_valence_edge_in_hse06_ev": null, "below_conduction_edge_in_hse06_ev": null, "notes_on_hse06": ["Here there is no value, as a carrier is spread over the cell at charge +2."]}, {"charges": "+2/+1", "above_valence_edge_in_hse06_ev": null, "below_conduction_edge_in_hse06_ev": null, "notes_on_hse06": ["Here there is no value, as a carrier is spread over the cell at charge +2 and +1."]}], "gained_by_the_glass_itself_in_hse06_ev": 0.44, "gained_by_the_glass_itself_in_r2scan_ev": 0.41, "states_in_hse06": [{"charge": "+3", "unpaired_electrons": 0, "lowest_of_the_charges_tried_at_fermi_levels": "throughout the gap", "formation_energy_in_r2scan_ev": -6.76, "correction_included_in_hse06_ev": 0.75, "bonds_of_the_added_B": "O at 1.36, O at 1.39, O at 1.40 Å", "unpaired_electrons_tried_in_either_method": [0], "starts": {"HSE06": 1, "r²SCAN": 11}, "largest_force_ev_per_angstrom": 0.024, "relaxed_positions_of_atoms_that_moved_over_0.15_angstrom": {"Ga1": [1.87, 8.07, 0.91], "Ga2": [6.02, 4.21, 4.12], "Ga3": [10.91, 1.81, 2.36], "Ga5": [2.84, 0.31, 4.86], "Ga6": [7.16, 8.74, 6.82], "Ga7": [9.07, 3.07, 10.73], "Ga9": [3.58, 7.11, 9.33], "Ga10": [5.53, 5.63, 7.29], "Ga12": [5.11, 7.06, 5.01], "Ga14": [4.2, 1.31, 7.95], "Ga15": [0.38, 2.84, 4.87], "In16": [0.52, 5.42, 10.01], "In17": [9.06, 0.06, 11.34], "In18": [4.23, 9.24, 7.36], "In19": [6.8, 8.65, 10.24], "In20": [2.18, 6.04, 6.62], "In21": [9.67, 8.69, 8.69], "In22": [9.25, 7.38, 0.86], "In23": [0.78, 2.43, 8.38], "In24": [10.62, 9.52, 3.11], "In25": [6.95, 9.66, 2.9], "In26": [9.39, 0.0, 5.72], "In27": [8.07, 1.68, 3.16], "In28": [2.87, 10.87, 1.9], "In29": [6.16, 1.41, 10.93], "In30": [6.42, 4.92, 0.97], "O31": [7.59, -0.1, 4.43], "O32": [2.83, 2.52, 8.11], "O33": [5.7, 2.94, 1.36], "O35": [5.77, 9.09, 1.19], "O36": [6.41, 10.69, 9.78], "O37": [4.58, 5.59, 9.08], "O38": [4.02, 0.75, 0.39], "O39": [7.25, 0.35, 1.7], "O40": [4.76, 8.48, 9.5], "O41": [3.25, 6.86, 4.83], "O43": [8.32, 1.46, 10.03], "O44": [2.72, 3.89, 10.54], "O45": [-0.55, 1.51, 7.04], "O46": [4.32, 1.28, 6.11], "O47": [8.62, 8.41, 2.69], "O48": [10.42, 3.61, 9.65], "O49": [7.68, 7.93, 8.43], "O50": [2.76, 7.72, 7.77], "O51": [9.91, 6.82, 9.62], "O52": [7.64, 4.11, 10.3], "O53": [2.87, 9.74, 5.79], "O54": [8.02, 2.12, 7.17], "O55": [4.67, 6.01, 1.34], "O56": [8.95, 9.26, 10.62], "O57": [1.41, 4.53, 5.31], "O58": [1.82, 1.61, 1.86], "O59": [10.59, 9.49, 5.2], "O60": [10.31, 0.04, 1.92], "O61": [4.16, 0.44, 3.5], "O62": [1.8, 5.74, 2.36], "O63": [0.22, 8.11, 1.57], "O64": [1.87, 1.82, 5.26], "O65": [2.34, 9.73, 10.95], "O66": [9.28, 2.4, 1.52], "O67": [4.16, 3.78, 3.93], "O68": [5.99, 10.2, 6.77], "O69": [3.18, 8.45, 2.15], "O71": [6.5, 2.43, 4.22], "O72": [5.42, 7.54, 6.78], "O73": [7.88, 7.88, 5.38], "O74": [9.78, 3.55, 6.17], "O75": [11.1, 7.09, 6.61], "O76": [5.62, 8.07, 3.61], "O77": [3.92, 4.64, 6.87], "O78": [1.75, 10.23, 3.52], "O79": [8.61, 10.11, 7.37], "O81": [9.96, 1.44, 4.26], "O82": [7.16, 5.08, 7.82], "O83": [7.32, 6.76, 0.18], "O84": [1.09, 1.08, 9.91], "O85": [5.99, 5.5, 5.37], "O86": [0.59, 9.68, 8.28], "O88": [1.59, 4.92, 8.3], "O90": [0.2, 3.48, 3.14], "Zn91": [7.5, 11.49, 8.35], "Zn93": [2.99, 5.18, 0.95], "Zn94": [7.93, 6.68, 3.76], "Zn96": [2.54, 2.05, 10.98], "Zn97": [6.99, 3.32, 8.44], "Zn98": [9.75, 7.76, 5.38], "Zn99": [2.73, 5.09, 3.85], "Zn100": [3.39, 3.08, 5.73], "Zn101": [5.98, 0.64, 5.33], "Zn102": [1.21, 8.94, 6.6], "Zn103": [4.69, 2.18, 2.83], "Zn104": [8.06, 6.0, 9.26], "Zn105": [2.71, 8.58, 4.08], "B106": [9.3, 2.46, 6.87]}}, {"charge": "+2", "unpaired_electrons": 1, "carriers": "some spread over the cell", "bonds_of_the_added_B": "O at 1.36, O at 1.39, O at 1.40 Å", "atoms_with_most_spin": [{"atom": "In24", "spin": 0.03, "from_the_added_atom_angstrom": 5.7, "bonds": "O at 2.02, O at 2.05, O at 2.10, O at 2.19, O at 2.33 Å"}], "unpaired_electrons_tried_in_either_method": [1], "starts": {"HSE06": 2, "r²SCAN": 19}, "largest_force_ev_per_angstrom": 0.02, "relaxed_positions_of_atoms_that_moved_over_0.15_angstrom": {"Ga1": [1.86, 8.07, 0.91], "Ga2": [6.01, 4.21, 4.11], "Ga3": [10.92, 1.81, 2.37], "Ga5": [2.84, 0.31, 4.86], "Ga6": [7.16, 8.73, 6.82], "Ga7": [9.07, 3.07, 10.73], "Ga9": [3.58, 7.11, 9.33], "Ga10": [5.53, 5.63, 7.29], "Ga12": [5.1, 7.06, 5.01], "Ga14": [4.21, 1.32, 7.96], "Ga15": [0.38, 2.84, 4.87], "In16": [0.52, 5.41, 10.01], "In17": [9.07, 0.06, 11.32], "In18": [4.23, 9.24, 7.37], "In19": [6.81, 8.65, 10.23], "In20": [2.17, 6.05, 6.63], "In21": [9.68, 8.67, 8.68], "In22": [9.24, 7.38, 0.86], "In23": [0.77, 2.42, 8.38], "In24": [10.61, 9.52, 3.11], "In25": [6.95, 9.67, 2.89], "In26": [9.39, -0.01, 5.71], "In27": [8.07, 1.69, 3.16], "In28": [2.88, 10.88, 1.9], "In29": [6.17, 1.41, 10.93], "In30": [6.41, 4.93, 0.96], "O31": [7.59, -0.1, 4.43], "O32": [2.82, 2.52, 8.12], "O33": [5.69, 2.94, 1.36], "O35": [5.75, 9.1, 1.18], "O36": [6.41, 10.7, 9.77], "O37": [4.58, 5.59, 9.09], "O38": [4.02, 0.75, 0.39], "O39": [7.26, 0.36, 1.69], "O40": [4.76, 8.48, 9.49], "O41": [3.24, 6.86, 4.84], "O43": [8.33, 1.46, 10.02], "O44": [2.71, 3.89, 10.55], "O45": [-0.56, 1.5, 7.04], "O46": [4.33, 1.28, 6.12], "O47": [8.61, 8.4, 2.68], "O48": [10.41, 3.61, 9.64], "O49": [7.67, 7.92, 8.43], "O50": [2.76, 7.72, 7.78], "O51": [9.91, 6.81, 9.62], "O52": [7.65, 4.12, 10.3], "O53": [2.87, 9.74, 5.8], "O54": [8.01, 2.12, 7.18], "O55": [4.67, 6.02, 1.34], "O56": [8.95, 9.26, 10.6], "O57": [1.39, 4.54, 5.32], "O58": [1.83, 1.62, 1.87], "O59": [10.61, 9.48, 5.21], "O60": [10.34, 0.04, 1.89], "O61": [4.17, 0.44, 3.51], "O62": [1.79, 5.75, 2.37], "O63": [0.21, 8.1, 1.57], "O64": [1.87, 1.83, 5.27], "O65": [2.35, 9.73, 10.96], "O66": [9.29, 2.41, 1.52], "O67": [4.16, 3.78, 3.93], "O68": [5.99, 10.2, 6.77], "O69": [3.17, 8.45, 2.17], "O71": [6.5, 2.44, 4.22], "O72": [5.41, 7.53, 6.78], "O73": [7.88, 7.87, 5.38], "O74": [9.77, 3.54, 6.16], "O75": [11.08, 7.08, 6.64], "O76": [5.63, 8.06, 3.6], "O77": [3.92, 4.64, 6.88], "O78": [1.75, 10.25, 3.53], "O79": [8.62, 10.1, 7.37], "O81": [9.98, 1.44, 4.25], "O82": [7.16, 5.08, 7.82], "O83": [7.31, 6.75, 0.18], "O84": [1.09, 1.08, 9.92], "O85": [5.98, 5.5, 5.37], "O86": [0.59, 9.68, 8.29], "O88": [1.6, 4.93, 8.31], "O90": [0.21, 3.49, 3.14], "Zn91": [7.52, 11.48, 8.35], "Zn93": [2.98, 5.18, 0.96], "Zn94": [7.93, 6.69, 3.75], "Zn96": [2.54, 2.05, 10.98], "Zn97": [6.99, 3.32, 8.45], "Zn98": [9.75, 7.76, 5.38], "Zn99": [2.72, 5.09, 3.86], "Zn100": [3.4, 3.08, 5.73], "Zn101": [5.98, 0.64, 5.32], "Zn102": [1.21, 8.95, 6.61], "Zn103": [4.69, 2.18, 2.83], "Zn104": [8.06, 5.99, 9.25], "Zn105": [2.68, 8.58, 4.09], "B106": [9.29, 2.45, 6.88]}}, {"charge": "+1", "unpaired_electrons": 0, "carriers": "some spread over the cell", "bonds_of_the_added_B": "O at 1.36, O at 1.38, O at 1.40 Å", "unpaired_electrons_tried_in_either_method": [0, 2], "starts": {"HSE06": 1, "r²SCAN": 27}, "largest_force_ev_per_angstrom": 0.015, "relaxed_positions_of_atoms_that_moved_over_0.15_angstrom": {"Ga1": [1.86, 8.07, 0.92], "Ga2": [6.01, 4.21, 4.11], "Ga3": [10.93, 1.81, 2.36], "Ga5": [2.83, 0.32, 4.86], "Ga6": [7.17, 8.73, 6.81], "Ga7": [9.08, 3.07, 10.72], "Ga9": [3.58, 7.11, 9.33], "Ga10": [5.52, 5.63, 7.28], "Ga12": [5.09, 7.06, 5.0], "Ga14": [4.2, 1.33, 7.97], "Ga15": [0.38, 2.84, 4.86], "In16": [0.52, 5.41, 10.02], "In17": [9.09, 0.06, 11.31], "In18": [4.24, 9.25, 7.37], "In19": [6.81, 8.66, 10.22], "In20": [2.16, 6.05, 6.63], "In21": [9.68, 8.65, 8.66], "In22": [9.24, 7.38, 0.85], "In23": [0.76, 2.4, 8.37], "In24": [10.6, 9.53, 3.1], "In26": [9.4, -0.03, 5.69], "In27": [8.07, 1.7, 3.15], "In28": [2.88, 10.88, 1.91], "In29": [6.17, 1.42, 10.92], "In30": [6.41, 4.93, 0.96], "O31": [7.6, -0.09, 4.42], "O32": [2.81, 2.53, 8.11], "O33": [5.69, 2.95, 1.36], "O35": [5.73, 9.12, 1.16], "O36": [6.4, 10.71, 9.75], "O37": [4.59, 5.6, 9.08], "O38": [4.03, 0.75, 0.4], "O39": [7.27, 0.37, 1.67], "O40": [4.76, 8.49, 9.48], "O41": [3.23, 6.86, 4.84], "O43": [8.34, 1.46, 10.0], "O44": [2.73, 3.89, 10.55], "O45": [-0.58, 1.49, 7.04], "O46": [4.33, 1.29, 6.13], "O47": [8.59, 8.4, 2.67], "O48": [10.42, 3.61, 9.63], "O49": [7.66, 7.91, 8.42], "O50": [2.75, 7.73, 7.78], "O51": [9.9, 6.8, 9.63], "O52": [7.65, 4.12, 10.3], "O53": [2.88, 9.75, 5.8], "O54": [7.99, 2.12, 7.18], "O55": [4.66, 6.02, 1.34], "O56": [8.95, 9.25, 10.59], "O57": [1.38, 4.54, 5.32], "O58": [1.85, 1.64, 1.88], "O59": [10.64, 9.46, 5.22], "O60": [10.38, 0.04, 1.86], "O61": [4.18, 0.45, 3.52], "O62": [1.79, 5.76, 2.37], "O63": [0.21, 8.11, 1.57], "O64": [1.87, 1.83, 5.28], "O65": [2.36, 9.73, 10.96], "O66": [9.3, 2.41, 1.51], "O67": [4.15, 3.79, 3.93], "O68": [5.99, 10.2, 6.75], "O69": [3.17, 8.46, 2.18], "O71": [6.49, 2.44, 4.22], "O72": [5.41, 7.53, 6.77], "O73": [7.88, 7.87, 5.37], "O74": [9.75, 3.52, 6.14], "O75": [11.04, 7.06, 6.68], "O76": [5.64, 8.05, 3.59], "O77": [3.91, 4.65, 6.87], "O78": [1.75, 10.27, 3.53], "O79": [8.62, 10.09, 7.36], "O81": [10.0, 1.44, 4.22], "O82": [7.16, 5.08, 7.81], "O83": [7.3, 6.76, 0.17], "O84": [1.1, 1.08, 9.93], "O85": [5.98, 5.51, 5.36], "O86": [0.6, 9.69, 8.3], "O88": [1.61, 4.95, 8.32], "O90": [0.22, 3.5, 3.13], "Zn91": [7.56, 11.48, 8.35], "Zn93": [2.98, 5.18, 0.96], "Zn94": [7.92, 6.7, 3.74], "Zn95": [10.36, 5.33, 5.86], "Zn96": [2.55, 2.05, 10.98], "Zn97": [6.99, 3.32, 8.46], "Zn98": [9.76, 7.75, 5.37], "Zn99": [2.71, 5.09, 3.87], "Zn100": [3.41, 3.08, 5.74], "Zn101": [5.98, 0.64, 5.32], "Zn102": [1.21, 8.95, 6.62], "Zn103": [4.68, 2.19, 2.83], "Zn104": [8.05, 5.99, 9.25], "Zn105": [2.65, 8.58, 4.1], "B106": [9.28, 2.44, 6.87]}}]}